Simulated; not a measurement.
{"formula": "Cu2(AsO4)Cl", "space_group": "P2_1/m", "property": "magnetic ordering temperature, exchange couplings and magnons", "method": {"name": "r²SCAN+U (U = 3 eV on Cu) fit to collinear orders' energies, with a classical Monte Carlo", "program": "The DFT code and UppASD 6.0.2", "known_error": "Our tests had too few crystals with such spins to give its error."}, "notes": ["The couplings are from the energies of collinear orders, with the relaxed crystal held. 25 runs were made, in cells of up to 32 atoms. The k-meshes have 24 to 48 points.", "Without a U, this fit gave KCuF₃ five times its measured temperature, so with spins on Cu its temperatures may be far too high.", "The Curie–Weiss temperature is much rougher than an ordering temperature, and can have the wrong sign where couplings compete.", "A coupling's neighbours are the number of such pairs that an atom of its first site has, on average.", "With the same couplings, quantum spins S would have mean-field and Curie–Weiss temperatures (S + 1)/S times as large as these classical ones.", "With a U the couplings and magnons may still be too strong. Classical spins order too low, which can hide that in the temperature.", "An element's sites are numbered as they come in the structure.", "The remaining notes are on the crystal's structure and ground state.", "In our tests on ten oxides and oxychlorides of divalent Cu, the gap in r²SCAN with a U missed measured ones by 0.4 eV on average, and was from 1.0 too narrow to 0.4 too wide.", "r²SCAN+U can choose the wrong magnetic order, or give one to a crystal that really has none."], "caution": "Some of these results are doubtful; see the notes after them.", "structure": {"cell": {"a": 5.211, "b": 6.719, "c": 6.409, "beta": 93.22}, "sites": [["Cu", "2a", 0, 0, 0], ["Cu", "2e", 0.3827, 0.25, 0.2427], ["As", "2e", 0.5327, 0.25, 0.7576], ["O", "2e", 0.3055, 0.25, 0.9408], ["O", "2e", 0.36, 0.25, 0.5341], ["O", "4f", 0.2721, 0.5468, 0.213], ["Cl", "2e", 0.848, 0.25, 0.2304]], "relaxed_in": "r²SCAN+U (U = 3 eV on Cu)", "starting_structure": "a calculated one from the Materials Project"}, "values": {"neel_temperature_K": 24, "mean_field_temperature_K": 51, "curie_weiss_temperature_K": -24, "model_keeps_the_order": true, "magnon_bandwidth_meV": null, "mean_spins_with_what_they_induce_μB": {"Cu1": 1.0, "Cu2": 1.0}, "chief_couplings": [{"pair": "Cu1–Cu2", "distance_Å": 2.98, "neighbours": 2, "spins": "opposed", "J_meV": -1.2}, {"pair": "Cu1–Cu2", "distance_Å": 4.02, "neighbours": 2, "spins": "opposed", "J_meV": 1.23}, {"pair": "Cu1–Cu2", "distance_Å": 5.61, "neighbours": 2, "spins": "parallel", "J_meV": 0.08}, {"pair": "Cu1–Cu2", "distance_Å": 5.91, "neighbours": 2, "spins": "parallel", "J_meV": 0.26}, {"pair": "Cu1–Cu2", "distance_Å": 6.22, "neighbours": 2, "spins": "opposed", "J_meV": -1.57}, {"pair": "Cu1–Cu1", "distance_Å": 3.36, "neighbours": 2, "spins": "parallel", "J_meV": 1.82}, {"pair": "Cu1–Cu1", "distance_Å": 5.21, "neighbours": 2, "spins": "parallel", "J_meV": -0.05}, {"pair": "Cu2–Cu2", "distance_Å": 4.78, "neighbours": 2, "spins": "parallel", "J_meV": -0.03}, {"pair": "Cu2–Cu2", "distance_Å": 4.82, "neighbours": 2, "spins": "opposed", "J_meV": -0.04}, {"pair": "Cu2–Cu2", "distance_Å": 5.21, "neighbours": 2, "spins": "parallel", "J_meV": 0.06}, {"pair": "Cu2–Cu2", "distance_Å": 5.96, "neighbours": 2, "spins": "parallel", "J_meV": -0.05}, {"pair": "Cu2–Cu2", "distance_Å": 6.41, "neighbours": 2, "spins": "opposed", "J_meV": -5.56}]}, "ground_state": {"method": "r²SCAN+U", "program": "dft", "energy_above_hull_meV_per_atom": 32, "magnetic_order": "antiferromagnetic"}, "notes_on_the_results": {"notes": ["They are fitted to E = −Σ J e·e over pairs of unit vectors, so a positive J favours parallel spins. There are 16 couplings, out to 6.4 Å, which take in those of longer bonds. Of the couplings, 4 are too small to tell from none, and taken as none. The fit misses the energies by 0.03 meV per spin, where those energies span 9.3 meV per spin.", "All of one atom's couplings add up to: Cu1 +7.29, Cu2 +14.9 meV. In such a sum each counts as positive where it favours this order. In the model, parallel spins lie 8.7 meV per spin above this order, with the structure held.", "This order isn't quite stable in the model, but cooling it in UppASD finds nothing that is lower by a thousandth of its energy.", "Since this order isn't stable in the model, it has no magnons."]}, "run_times": {"this_property": ["r²SCAN+U single point, 23 runs (spin-polarised): from 13 s to 40 s (both of those: 32 atoms, 24 k-points) on 16 vCPUs (AMD EPYC), summing to 7.5 min.", "r²SCAN+U single point, 2 runs (16 atoms, 48 k-points, spin-polarised): 20 to 24 s each on 4 vCPUs (AMD EPYC).", "UppASD, classical Heisenberg Monte Carlo temperature scan with the model's ground state (8 spins and 68 couplings per cell, supercells of some thousands of spins): 23 s on 16 vCPUs (AMD EPYC).", "Together these used 2.2 vCPU-hours."]}}